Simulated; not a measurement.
{"formula": "Mo8Fe", "space_group": "I4/mmm", "property": "Bader charges", "method": {"name": "r²SCAN, with Bader's analysis of the density", "program": "our DFT code", "known_error": "In our tests on over 100 crystals, our DFT code's and VASP's mean charges of an element differed by 0.01 e in the median, and by about 0.3 e at most, in perchlorates, where our DFT code's match a calculation with all the electrons."}, "notes": ["A Bader charge is not an oxidation state: in a salt it's usually smaller, and in an alloy it also counts how the atoms share the space.", "Our own script averages the atoms' charges, and gives any maximum of the density on a bond between two like atoms of a non-metal or metalloid to those atoms.", "Electrons between the atoms, as in an electride, count as an atom's unless the density has a maximum there.", "The remaining notes are on the crystal's structure and ground state.", "r²SCAN puts the magnetic metals Cr, Fe and Co too low in energy beside many of their compounds, so one that has been made can seem unstable, most of all where that element is among its competing phases.", "r²SCAN can give a metal moments that are too large, or that the real one lacks, and can choose the wrong order."], "values": {"mean_charges_e": {"Mo": 0.01, "Fe": -0.07}, "mean_basin_volumes_Å3": {"Mo": 15.6, "Fe": 12.7}}, "structure": {"cell": {"a": 9.352, "c": 3.148}, "sites": [["Mo", "8h", 0.3346, 0.3346, 0], ["Mo", "8i", 0.3304, 0, 0], ["Fe", "2a", 0, 0, 0]], "relaxed_in": "r²SCAN", "starting_structure": "a calculated one from the Alexandria database"}, "ground_state": {"method": "r²SCAN", "program": "our DFT code", "energy_above_hull_meV_per_atom": 71, "magnetic_order": "antiferromagnetic"}, "run_times": {"this_property": ["Our DFT code, r²SCAN single point with Bader charges (18 atoms, 324 k-points, spin-polarised): 43 s on 16 vCPUs (Intel Xeon)."]}}